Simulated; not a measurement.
{"fragment": "OH", "formula": "HO", "covered_by": "(Cp)*, 3 in the cell, or 1.6 a nm²", "abbreviations": {"Cp": "cyclopentadienyl, C5H5"}, "face": "Ir(211)", "about": "Part of a network of reactions for the thermal atomic layer deposition of Ir on itself. The slab was cut from the crystal at rev-vdW-DF2's lattice (a = 3.859 Å), and is 8.5 Å thick, with its lowest 50% of atoms held. It has (111) terraces three atoms wide, between (100) steps. In rev-vdW-DF2's tests of this slab with Cl, CO and an adatom, a finer k-mesh than the energies' moved an energy of adsorption by up to 0.008 eV (0.4%), a wider cell (where the site was the same) by 0.009 eV (0.5%), and more held layers by 0.02 eV (1.2%), where the percentages are of those energies' mean size.", "method": "Plane-wave PAW DFT in our DFT code. rev-vdW-DF2 made the structures and vibrations, from starts that learned potentials proposed, and r²SCAN+rVV10, optB88-vdW and RPBE are single points on those structures. optB88-vdW is close kin to rev-vdW-DF2, so their agreement shows little. RPBE has no dispersion, so it binds large fragments too weakly, to the slab and to each other. A star marks what is adsorbed. Energies are electronic, with no zero-point energy unless they say so. PET-MAD ran with D3 dispersion. The slab is Ir120, with its lowest 60 atoms held, in a cell of 1.82 nm² by 25 Å, with a dipole correction. Its k-mesh is 2×2 shifted for structures and 2×2 shifted for energies, which are extrapolated from a Gaussian smearing of 0.2 eV. Each energy had a search for lower electronic states. rev-vdW-DF2's also tested for a magnet, and the other methods have spin only where it found one. In a bond or a structure the slab's atoms are marked (s) and the layer's (l), and z is from the slab's highest atom under the layer alone. Atoms count as bonded within 1.22 times the sum of their covalent radii plus 0.1 Å, and hollows of different stacking aren't told apart. Wavenumbers are with the slab held still, so by the reduced mass the stretch of a bond to one of its atoms is too low, by up to about half where that atom is much the lighter. The layer is held still too, so the stretch of a heavy atom's bond to one of its light atoms can be several times too low. The layer's copies are spectators, and whatever the equation names is added to them. Every structure has that same count, which stay whole on the slab but are arranged anew, and its energy is taken against the layer alone, as its own search arranged it, which needn't be the lowest way. What is added can squeeze the spectators into the rest of a small cell, which can cost more than on a wide face at this coverage. Only a metal atom that is added, bare or in a complex, may bond to spectators, and not if one of its ligands is their like. Any other bond to one counts as another species, and so as another step. Whether such a layer would form, or last at a process's temperature, isn't tested here.", "the_layer_alone_in_rev-vdW-DF2": {"copies_by_their_bonds": {"C to 1 Ir (×5)": 3}}, "known_errors": ["Against 9 binding energies of H, O and small molecules on Ru, Rh and Ir, derived from measurements, the mean absolute error was 0.33 eV (29% of the mean size) in rev-vdW-DF2, 0.49 (43%) in r²SCAN+rVV10, 0.33 (29%) in optB88-vdW and 0.29 (25%) in RPBE. In rev-vdW-DF2, all of them were too strong. RPBE's error is mostly that of NH₃ and two alkanes, which it binds too weakly or not at all. In rev-vdW-DF2, 7 differences between them of over 0.2 eV (0.61 on average) were 25% off, and 100% had the right sign. So rev-vdW-DF2 missed our pass mark (0.2 eV and 25%, with differences under 50% off and 85% right in sign). Trends between faces are barely tested. No measured case had a halogen, a precursor or a large ligand, or was on Mo or a compound.", "That check is of clean faces. Among spectators only two values were checked, water's binding among O on Ru and CO's barrier to burning among O on Rh (with 0.44 of a layer, against the measured 0.5), and the mean absolute error was 0.18 eV (20% of the mean size) in rev-vdW-DF2, 0.33 (37%) in r²SCAN+rVV10, 0.18 (21%) in optB88-vdW and 0.27 (30%) in RPBE. These are too few for a pass.", "A lower arrangement may exist. A fragment that is no step's reactant has seldom had such a start.", "Of 161 random states and tops on covered faces, a search twice as long from another seed found one lower by over 0.1 eV for 29 (18%), by 1.12 eV at most, and only a higher one for 25. It found one for 1 of the 2 that had none.", "In 14 random cases with no spin in the narrower cells, VASP's r²SCAN+rVV10 gave the saddles' heights over their two ends within 0.008 eV of this program's on average (1.0% of their mean size), and 0.04 eV at worst."], "search": "The learned potential PET-MAD relaxed 66 starts, and then 32 changes to the lowest. Some were set aside, as it bonded to a spectator (5 starts); a spectator broke up (4 starts). Another learned potential relaxed the lowest again. DFT relaxed 4 of the proposed structures.", "reaction": "H2O(g) → OH* + 0.5 H2(g)", "its_energy_eV": {"covered": {"rev-vdW-DF2": -0.58, "r²SCAN+rVV10": -0.71, "optB88-vdW": -0.6, "RPBE": -0.18, "range": "0.53 eV, 102% of their mean size (0.13 eV without RPBE)", "signs": "agree"}, "clean": {"rev-vdW-DF2": -0.68, "r²SCAN+rVV10": -0.83, "optB88-vdW": -0.71, "RPBE": -0.3}}, "rise_from_the_clean_face_eV": {"rev-vdW-DF2": 0.11, "r²SCAN+rVV10": 0.11, "optB88-vdW": 0.11, "RPBE": 0.11, "range": "0.00 eV, 0% of their mean size (0.00 eV without RPBE)", "signs": "agree"}, "in_rev-vdW-DF2": {"bonded": "O to 2 Ir", "bonded_on_the_clean_face": "O to 2 Ir", "bonds_to_the_slab_Å": {"O1–Ir(s)": [2.12, 2.12]}, "own_bonds_Å": {"O1–H2": 0.98}, "bader_charge_e": -0.43, "bader_charges_e": {"O1": -0.98, "H2": 0.55}, "work_function_eV": {"the_layer_alone": 4.24, "with_it": 4.22}, "wavenumbers_cm-1": "86 269 420 719 766 3578", "to_the_nearest_spectators_Å": ["H2–H(l) 3.77", "O1–H(l) 3.96", "H2–H(l) 5.01"], "structure_Å": "O1 0.00 0.00 1.45; H2 0.95 0.19 1.58; Ir(s) -0.71 1.27 -0.09; Ir(s) -0.16 -1.43 -0.10; H(l) 4.22 1.94 2.31; H(l) -1.27 -3.69 2.11; H(l) 5.22 -2.38 2.07"}, "notes": ["Some of the clean face's values are from a cell of another width."], "run_times": ["a search for a fragment's layers with the learned potential PET-MAD (220 atoms): 7,544 s on 16 vCPUs (AMD EPYC).", "anneals by molecular dynamics, and relaxations with a learned potential, and not DFT (150 atoms): 92 s on one shared H100.", "relaxations with a learned potential, and not DFT, 2 runs (150 to 152 atoms): 2 s each on one shared H100.", "rev-vdW-DF2 relaxation of a slab in our DFT code, 8 runs (150 to 152 atoms): 268 to 1,380 s each on 16 vCPUs (AMD EPYC, Intel Xeon).", "rev-vdW-DF2 single point on a slab in our DFT code, with a search for lower electronic states, 4 runs (150 to 152 atoms): 77 to 819 s each on 16 vCPUs (AMD EPYC, Intel Xeon).", "a search for a fragment's poses with the learned potential PET-MAD (122 atoms): 165 s on 16 vCPUs (Intel Xeon).", "a search for a fragment's poses among spectators with the learned potential PET-MAD (152 atoms): 950 s on 16 vCPUs (Intel Xeon).", "r²SCAN+rVV10 single point on a slab in our DFT code, with a search for lower electronic states, 2 runs (150 to 152 atoms): 275 to 504 s each on 16 vCPUs (AMD EPYC, Intel Xeon).", "optB88-vdW single point on a slab in our DFT code, with a search for lower electronic states, 2 runs (150 to 152 atoms): 107 to 316 s each on 16 vCPUs (AMD EPYC, Intel Xeon).", "RPBE single point on a slab in our DFT code, with a search for lower electronic states, 2 runs (150 to 152 atoms): 76 to 84 s each on 16 vCPUs (AMD EPYC).", "rev-vdW-DF2 force constants of an adsorbate by finite differences in our DFT code (152 atoms): 562 s on 16 vCPUs (AMD EPYC)."]}